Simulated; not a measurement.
{"formula": "C10H6Cl6CoN2", "space_group": "P-4b2", "property": "band gap", "method": {"name": "HSE06, without phonons or spin–orbit coupling", "program": "dft", "known_error": "In our tests on 44 magnetic insulators of 3d metals, HSE06 missed the measured gap, mostly an edge of absorption, by 0.7 eV on average, and was usually too wide."}, "notes": ["Whether the gap is direct is judged in the zone of the magnetic cell, which is twice as large as the crystal's primitive cell and folds its bands.", "Excitations within a partly filled d shell can absorb light far below this gap.", "The remaining notes are on the crystal's structure and ground state.", "r²SCAN+rVV10 can choose the wrong magnetic order, or give one to a crystal that really has none."], "caution": "The crystal's structure or ground state is in some doubt; see the notes after the results.", "structure": {"cell": {"a": 13.591, "c": 3.597}, "sites": [["Co", "2c", 0, 0.5, 0], ["C", "4g", 0.243, 0.743, 0], ["C", "8i", 0.0901, 0.296, 0.1025], ["C", "8i", 0.1614, 0.223, 0.1103], ["N", "4g", 0.3882, 0.8882, 0], ["H", "4g", 0.1867, 0.6867, 0], ["H", "8i", 0.015, 0.281, 0.1841], ["Cl", "4h", 0.0861, 0.5861, 0.5], ["Cl", "8i", 0.1066, 0.87, 0.7389]], "relaxed_in": "r²SCAN+rVV10", "starting_structure": "a measured one from the Crystallography Open Database"}, "values": {"band_gap_eV": 3.99, "gap_type": "direct", "least_direct_gap_eV": 3.99}, "ground_state": {"method": "r²SCAN+rVV10", "program": "dft", "energy_above_hull_meV_per_atom": 232, "band_gap_eV": 1.73, "magnetic_order": "antiferromagnetic"}, "notes_on_the_results": {"notes": ["The remaining notes are on the crystal's structure and ground state.", "In its magnetic order, a distortion strains the crystal by up to 0.3% and shifts atoms by up to 0.03 Å, which is averaged out in the structure that is given."]}, "run_times": {"this_property": ["HSE06 single point with band energies (100 atoms, 6 k-points, bands at 1 k-point, spin-polarised): 3.6 min on 32 vCPUs (AMD EPYC)."]}}